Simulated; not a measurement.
{"formula": "TbInO3", "space_group": "P6_3cm", "property": "the gap in a hybrid made for molecules, with unscreened exchange at long range", "method": {"name": "a long-range corrected hybrid, starting from the crystal as relaxed in r²SCAN", "program": "dft", "settings": {"hybrid": "CAM-B3LYP"}, "run_in": "CAM-B3LYP", "as_run": ["The DFT code calculated the crystal as relaxed in r²SCAN, with no atom moved, in CAM-B3LYP, which has 19% exact exchange at short range and 65% at long range, with parameters fitted to molecules."], "in_general": "CAM-B3LYP (Yanai et al., 2004) and LC-ωPBE (Vydrov and Scuseria, 2006) lack a crystal's screening. Spin–orbit coupling and zero-point motion are left out. Allowing for those, in our tests CAM-B3LYP's gaps were 1 to 3 eV too wide in semiconductors and main-group oxides, and LC-ωPBE's 4 to 5, reaching 5 and 7 with partly filled d shells. CAM-B3LYP was within about 1 eV in alkali halides and alkaline-earth fluorides. The DFT code gives the levels and the moments. Our own scripts find the band edges, taking levels between the k-mesh's points from a like hybrid of shorter range.", "caveats": ["The 4f electrons of Tb are held in the core, so these bands lack their levels, some of which may really lie inside a gap.", "Our PAW files hold the 4f electrons of Tb in the core, as those of a trivalent ion, so its 4f moments and levels are left out unless a method treats that shell by name."]}, "notes": ["The DFT code calculated the crystal as relaxed in r²SCAN, with no atom moved, in CAM-B3LYP, which has 19% exact exchange at short range and 65% at long range, with parameters fitted to molecules.", "The 4f electrons of Tb are held in the core, so these bands lack their levels, some of which may really lie inside a gap."], "values": {"band_gap_by_CAM-B3LYP_in_eV": 6.55}, "structure": {"cell": {"a": 6.312, "c": 12.279}, "sites": [["Tb", "2a", 0, 0, 0], ["Tb", "4b", "1/3", "2/3", 0.0374], ["In", "6c", 0.3335, 0, 0.2712], ["O", "2a", 0, 0, 0.3027], ["O", "4b", "1/3", "2/3", 0.2429], ["O", "6c", 0.3053, 0, 0.1004], ["O", "6c", 0.3626, 0, 0.4402]], "relaxed_in": "r²SCAN", "starting_structure": "a measured one from the Crystallography Open Database"}, "notes_on_the_results": {"notes": ["Band gap (CAM-B3LYP): 6.55 eV, indirect, from a point near k = (0.38, 0, 0) to Γ. The least direct gap is 6.83 eV, at Γ. r²SCAN's own gap is 2.59 eV, and its least direct gap is 2.77 eV. Here k is in the reciprocal axes of the conventional cell."]}, "run_times": {"this_calculation": ["CAM-B3LYP single point (30 atoms, 32 k-points): 1.9 min on 16 vCPUs (AMD EPYC).", "The DFT code, double-range-separated hybrid single point with band energies (30 atoms, 32 k-points, bands at 3 k-points): 2.9 min on 16 vCPUs (AMD EPYC).", "Together these used 78 vCPU-minutes."]}}